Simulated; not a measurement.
{"formula": "Pb2AcPaSe6", "space_group": "R3", "property": "relaxed structure and formation energy", "method": {"name": "r²SCAN+rVV10", "program": "dft", "known_error": "On compounds of Pa to Cm in our tests, with or without rVV10, it missed over 50 measured formation enthalpies by 0.07 to 0.08 eV per atom and 147 volumes by 2.2% on average."}, "notes": ["A learned potential took the relaxation's first steps, and DFT finished it. No distortion of lower symmetry was looked for, except any that an order of spins or orbitals brings, so the crystal may be unstable against one.", "The values with spin–orbit coupling rest on a further run, with no atom moved. All the others leave it out. With Pa to Cm we haven't tested the coupling's effect on the formation energy against measurement, and it can differ much between functionals and between programs.", "The hull is built from a list of measured and predicted phases of these elements, in the same method. Most of those were relaxed by a learned potential and then loosely by DFT, which in a few left the potential's cell as it was.", "In our tests the cohesive energies of Th to Cm missed by up to 1 eV per atom.", "Without spin–orbit coupling, which lowers free atoms of Tl, Pb, Bi and Po, the cohesive energy is too high.", "A label such as Pb1 counts that element's sites, in the structure's order.", "Our list of phases has no other structure of this formula, so none was compared.", "Few compounds of Pa have been made, so a missing competing phase is likelier than usual.", "Actinium and protactinium have no stable isotopes, so this crystal is radioactive.", "Without spin–orbit coupling, the gap in r²SCAN+rVV10 of a compound of Pb, Bi or Po can be far wider than the real one, as it is in PbTe and Bi₂Te₃.", "With spin–orbit coupling a gap in r²SCAN+rVV10 is usually too narrow, so it needn't be nearer the real one than the gap without."], "structure": {"cell": {"a": 7.585, "c": 19.618}, "sites": [["Pb", "3a", 0, 0, 0], ["Pb", "3a", 0, 0, 0.4919], ["Ac", "3a", 0, 0, 0.2016], ["Pa", "3a", 0, 0, 0.6937], ["Se", "9b", 0.004, 0.3774, 0.4336], ["Se", "9b", 0.0476, 0.6662, 0.2704]], "relaxed_in": "r²SCAN+rVV10", "before_relaxation": {"source": "a calculated one from the Alexandria database", "space_group": "R3", "cell": {"a": 7.638, "c": 19.955}, "sites": [["Pb", "3a", 0, 0, 0], ["Pb", "3a", 0, 0, 0.4946], ["Ac", "3a", 0, 0, 0.1988], ["Pa", "3a", 0, 0, 0.693], ["Se", "9b", 0.0044, 0.3791, 0.4328], ["Se", "9b", 0.0512, 0.674, 0.2713]]}}, "values": {"formation_energy_eV_per_atom": -1.324, "energy_above_hull_meV_per_atom": 83, "cohesive_energy_eV_per_atom": 4.64, "band_gap_eV": 1.47, "gap_is_direct": false, "least_direct_gap_eV": 1.52, "density_g_per_cm3": 6.86, "volume_Å3_per_atom": 32.58, "magnetic_order": "none", "formation_energy_with_spin_orbit_eV_per_atom": -1.284, "band_gap_with_spin_orbit_eV": 1.22, "least_direct_gap_with_spin_orbit_eV": 1.35, "dimensions_of_bonding": 3, "is_polar": true, "nearest_neighbours_Å": {"Pa–Se": 2.76, "Pb–Se": 2.99, "Ac–Se": 3.05}, "neighbours": {"Pb1": "6 Se (3 at 2.99 and 3 at 3.11 Å) [PbSe₆ octahedron, angles 77 to 104°]", "Pb2": "6 Se (3 at 3.07 and 3 at 3.08 Å) [PbSe₆ octahedron, angles 75 to 107°]", "Ac": "6 Se (3 at 3.05 and 3 at 3.12 Å) [AcSe₆ octahedron, angles 84 to 102°]", "Pa": "6 Se (3 at 2.76 and 3 at 2.79 Å) [PaSe₆ octahedron, angles 84 to 95°]", "Se1": "1 Pa at 2.76 Å, 2 Pb at 3.07 and 3.11 Å and 1 Ac at 3.12 Å", "Se2": "1 Pa at 2.79 Å, 2 Pb at 2.99 and 3.08 Å and 1 Ac at 3.05 Å"}, "shortest_distances_of_other_pairs_Å": {"Pb–Ac": 3.96, "Pb–Pa": 3.96}, "lowest_mixture_of_other_formulas": [{"formula": "PbSe", "space_group": "Fm-3m", "share_of_atoms": 0.4, "formation_energy_eV_per_atom": -0.669, "structure_is_from": "the Materials Project"}, {"formula": "Ac2PaSe5", "space_group": "Pnma", "share_of_atoms": 0.4, "formation_energy_eV_per_atom": -2.171, "structure_is_from": "Alexandria"}, {"formula": "PaSe3", "space_group": "P2_1/m", "share_of_atoms": 0.2, "formation_energy_eV_per_atom": -1.356, "structure_is_by_analogy": true}], "energy_above_that_mixture_meV_per_atom": 83}, "notes_on_the_results": {"notes": ["Through its 6 Se, Pb1 shares a face with 1 Ac, edges with 3 Pa, and corners with 6 Pb (Pb–Se–Pb 121 to 133°) and 3 Ac. Through its 6 Se, Pb2 shares a face with 1 Pa, edges with 3 Ac, and corners with 6 Pb (Pb–Se–Pb 121 to 133°) and 3 Pa. Through its 6 Se, Ac shares a face with 1 Pb, edges with 3 Pb, and corners with 3 Pb and 6 Pa. Through its 6 Se, Pa shares a face with 1 Pb, edges with 3 Pb, and corners with 3 Pb and 6 Ac.", "The formation energy is relative to fcc Pb, fcc Ac, tetragonal Pa and trigonal Se.", "No moments survive from a start with parallel spins.", "The band gap is indirect, from Γ to the zone-boundary point k = (0, 0.5, 1). The least direct gap lies at Γ. Here k is in the reciprocal axes of the conventional cell."]}, "run_times": {"relaxation_and_ground_state": ["The learned potential PET-MAD, first guess at the structure, which DFT may not use (10 atoms): 9 s on 4 vCPUs (AMD EPYC).", "r²SCAN+rVV10 single point, 3 runs (10 atoms): from 41 s (25 k-points) to 1.7 min (3×3×3 k-mesh, spin-polarised) on 4 vCPUs (Intel Xeon), summing to 3.4 min.", "r²SCAN+rVV10 relaxation (10 atoms, 3×3×3 k-mesh, 7 steps): 3.5 min on 4 vCPUs (Intel Xeon).", "r²SCAN+rVV10 single point with band energies (10 atoms, 3×3×3 k-mesh, bands at 51 k-points): 23 s on 16 vCPUs (Intel Xeon).", "r²SCAN+rVV10 single point with band energies (10 atoms, 3×3×3 k-mesh, bands at 26 k-points): 57 s on 4 vCPUs (Intel Xeon).", "r²SCAN+rVV10+SOC single point with band energies, 2 runs (10 atoms, 25 k-points): 73 s (bands at 11 k-points) and 3.9 min (with a search for the band edges over many further k-points) on 16 vCPUs.", "Together these used 2.0 vCPU-hours."]}}